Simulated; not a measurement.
{"formula": "TlGeIrO6", "space_group": "P-31c", "property": "relaxed structure and formation energy", "method": {"name": "r²SCAN", "program": "The DFT code, and the DFT code for spin–orbit coupling, in r²SCAN's locally collinear form", "known_error": "On oxides and halides in our tests, it missed measured formation enthalpies by 0.07 eV per atom and volumes by 1% on average. Its competing phases and elements may have used any of our builds. Put on one zero, their energies agreed within 0.13 meV per atom in nine of ten, but about one magnetic run in fifty ended in another state."}, "notes": ["A learned potential took the relaxation's first steps, and DFT finished it. No distortion of lower symmetry was looked for, except any that an order of spins or orbitals brings, so the crystal may be unstable against one.", "The values with spin–orbit coupling rest on a further run, with no atom moved and the spins started along c. All the others leave it out.", "The hull is built from a list of measured and predicted phases of these elements, in the same method. Most of those were relaxed by a learned potential and then loosely by DFT, which in a few left the potential's cell as it was.", "In our tests the cohesive energies of 22 transition metals missed by 0.4 eV per atom on average, and a compound carries its elements' errors in proportion.", "Without spin–orbit coupling, which lowers free atoms of Tl, Pb, Bi and Po, the cohesive energy is too high.", "Our list of phases has no other structure of this formula, so none was compared.", "Its two gaps alone don't show whether spin–orbit coupling has inverted the bands.", "The magnetic orders were compared without spin–orbit coupling, which is strong on Ir, and can change which is lowest.", "r²SCAN can choose the wrong magnetic order, or give one to a crystal that really has none."], "caution": "Some of these results are doubtful; see the notes after them.", "values": {"formation_energy_eV_per_atom": -1.113, "energy_above_hull_meV_per_atom": 60, "cohesive_energy_eV_per_atom": 4.46, "band_gap_eV": 0.13, "gap_is_direct": false, "least_direct_gap_eV": 0.15, "density_g_per_cm3": 8.84, "volume_Å3_per_atom": 11.79, "magnetic_order": "antiferromagnetic", "kind_of_order_is_decided_in_this_method": true, "net_moment_μB_per_formula_unit": 0.0, "formation_energy_with_spin_orbit_eV_per_atom": -1.112, "band_gap_with_spin_orbit_eV": 0.06, "dimensions_of_bonding": 3, "is_polar": false, "nearest_neighbours_Å": {"Ge–O": 1.9, "Ir–O": 1.95, "Tl–O": 2.29}, "neighbours": {"Tl": "6 O at 2.29 Å [TlO₆ octahedron]", "Ge": "6 O at 1.90 Å [GeO₆ octahedron, angles 81 to 93°]", "Ir": "6 O at 1.95 Å [IrO₆ octahedron, angles 79 to 94°]", "O": "1 Ge at 1.90 Å, 1 Ir at 1.95 Å (Ge–O–Ir 100°) and 1 Tl at 2.29 Å"}, "shortest_distances_of_other_pairs_Å": {"Ge–Ir": 2.95, "Tl–Ge": 3.77, "Tl–Ir": 3.77}, "lowest_mixture_of_other_formulas": [{"formula": "Tl2Ir2O7", "space_group": "Fd-3m", "share_of_atoms": 0.611, "formation_energy_eV_per_atom": -0.925, "structure_is_from": "Alexandria"}, {"formula": "GeO2", "space_group": "P4_2/mnm", "share_of_atoms": 0.333, "formation_energy_eV_per_atom": -1.818, "structure_is_from": "the Materials Project"}, {"formula": "O2", "space_group": "C2/m", "share_of_atoms": 0.056, "formation_energy_eV_per_atom": -0.028, "structure_is_from": "the Materials Project"}], "energy_above_that_mixture_meV_per_atom": 60}, "structure": {"cell": {"a": 5.101, "c": 9.419}, "sites": [["Tl", "2b", 0, 0, 0], ["Ge", "2c", "1/3", "2/3", 0.25], ["Ir", "2d", "2/3", "1/3", 0.25], ["O", "12i", 0.0079, 0.3716, 0.1399]], "relaxed_in": "r²SCAN", "before_relaxation": {"source": "a calculated one from the Alexandria database", "space_group": "P-31c", "cell": {"a": 5.179, "c": 9.624}, "sites": [["Tl", "2b", 0, 0, 0], ["Ge", "2c", "1/3", "2/3", 0.25], ["Ir", "2d", "2/3", "1/3", 0.25], ["O", "12i", 0.0062, 0.3736, 0.1402]]}}, "notes_on_the_results": {"notes": ["Through its 6 O, Tl shares corners with 6 Ge and 6 Ir. Through its 6 O, Ge shares edges with 3 Ir, and corners with 6 Tl. Through its 6 O, Ir shares edges with 3 Ge, and corners with 6 Tl.", "The formation energy is relative to hcp Tl, diamond Ge, fcc Ir and O₂ molecules.", "The band gap is indirect, from a point near k = (0.29, −0.14, 0.11) to a point near k = (0.14, 0.14, 0.07). At their nearest, the two edges' k-points lie 0.12 Å⁻¹ apart. The least direct gap lies at a point near k = (0.29, −0.15, 0.07). Here k is in the reciprocal axes of the conventional cell.", "Without a U, the gap in r²SCAN of a compound with moments on an open d shell can be several times too narrow.", "The two runs' gaps are 0.06 eV with the coupling and 0.13 eV without it.", "With spin–orbit coupling, Ir's spin density can point many ways within each atom, and r²SCAN has no unique form for that. The run with it takes the locally collinear form, which follows the spin's direction at each point. The gap and Ir's spin can depend strongly on that choice, and on the code. The projected form, which is the DFT code's default and takes only the spin along one axis, tends to give narrower gaps, and the multicollinear form wider ones. None is known to be the most accurate. We haven't tested this form's energies or densities of states against another code."]}, "run_times": {"relaxation_and_ground_state": ["The learned potential PET-MAD, first guess at the structure, which DFT may not use (18 atoms): 8 s on 4 vCPUs (AMD EPYC).", "r²SCAN single point, 2 runs (18 atoms): 15 s (48 k-points, spin-polarised) and 15 s (196 k-points, light settings) on 4 vCPUs (Intel Xeon).", "r²SCAN single point, 10 runs (spin-polarised): from 5 s (18 atoms, 196 k-points, light settings) to 80 s (36 atoms, 224 k-points) on 16 vCPUs (Intel Xeon), summing to 4.1 min.", "r²SCAN relaxation, 2 runs (spin-polarised, 6 steps): 13 s (18 atoms, 256 k-points) and 50 s (36 atoms, 90 k-points) on 16 vCPUs (Intel Xeon).", "r²SCAN single point with band energies, 3 runs (18 atoms, 256 k-points, spin-polarised): from 14 s (bands at 51 k-points) to 46 s (bands at 74 k-points) on 16 vCPUs, summing to 75 s.", "r²SCAN single point with band energies (18 atoms, 75 k-points, bands at 13 k-points, spin-polarised): 49 s on 4 vCPUs (Intel Xeon).", "r²SCAN+SOC single point with band energies (18 atoms, 75 k-points, bands at 13 k-points, with a search for the band edges over many further k-points): 4.8 min on 4 vCPUs (Intel Xeon).", "Together these used 2.1 vCPU-hours."]}}